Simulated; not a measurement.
{"formula": "Ba4LaZr3O12", "space_group": "Im-3m", "property": "magnetic moments under pressure", "method": {"name": "r²SCAN, from cells of slightly less and more volume with the shape and atoms relaxed, at 0 K", "program": "dft", "known_error": "In our tests of r²SCAN on three strongly magnetic metals, the net moment's fall with pressure was within 12% of the measured one in two of them, but three times too small in YFe₂, and in 29 crystals whose d ln m/d ln V was 1 or more, another meta-GGA found no magnetic order in half, and typically differed by a factor of two in the rest."}, "notes": ["The remaining notes are on the crystal's structure and ground state.", "Without a U, r²SCAN can turn an insulating oxide or halide with moments into a metal.", "r²SCAN can give a metal moments that are too large, or that the real one lacks, and can choose the wrong order."], "caution": "The crystal's structure or ground state is in some doubt; see the notes after the results.", "structure": {"cell": {"a": 8.61}, "sites": [["Ba", "8c", 0.25, 0.25, 0.25], ["La", "2a", 0, 0, 0], ["Zr", "6b", 0, 0.5, 0.5], ["O", "12d", 0.25, 0, 0.5], ["O", "12e", 0.2651, 0, 0]], "relaxed_in": "r²SCAN", "starting_structure": "a calculated one from the Alexandria database"}, "values": {"log_moment_slope_with_log_volume": 0.44, "hydrostatic_bulk_modulus_GPa": 129}, "ground_state": {"method": "r²SCAN", "program": "dft", "energy_above_hull_meV_per_atom": 102, "magnetic_order": "ferromagnetic", "kind_of_order_is_decided_in_this_method": false}, "notes_on_the_results": {"notes": ["With 2% less and more volume (steps of 0.02 in ln V), and the shape and atoms relaxed, in the same magnetic order, the pressure changes by +2.75 and −2.43 GPa, which is a bulk modulus of 129 GPa.", "The integral of the spin density's size, which is 0.06 μB per atom, changes by −0.69% when squeezed and by +1.05% when stretched, so d ln m/d ln V is 0.44. The net moment doesn't change.", "The remaining notes are on the crystal's structure and ground state.", "The magnetic order is undecided, since a rougher run with opposed spins, which are slight within the atomic spheres, ended near or below parallel spins and wasn't followed up.", "The ground state's Fermi level lies about 0.2 eV below a gap of about 3.8 eV, with 1 hole between them for every 20 atoms. A functional without exact exchange, or a high symmetry, can spread out a carrier that the real crystal traps."]}, "run_times": {"this_property": ["r²SCAN relaxation in a fixed cell, 3 runs (20 atoms, 7×7×7 k-mesh, spin-polarised, 3 steps): 19 to 29 s each on 16 vCPUs (Intel Xeon), summing to 76 s."]}}